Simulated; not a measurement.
{"formula": "Sr10N5Br4Cl", "space_group": "R-3m", "property": "electric field gradients and quadrupole couplings", "method": {"name": "r²SCAN", "program": "dft", "known_error": "In our tests on 74 crystals, 83 quadrupole couplings of various elements lay typically 10% from the measured ones, and within 25% four times in five, though small ones can be far off."}, "notes": ["The gradients are for atoms at rest. Vzz is the tensor's principal value of largest size. A coupling is the size of eQVzz/h, for the isotope's tabulated quadrupole moment Q (Stone, IAEA, INDC(NDS)-0833, 2021). A site's number counts its element's sites in the structure's order.", "The remaining notes are on the crystal's structure and ground state.", "The gap in r²SCAN is typically 20 to 30% too narrow, by our tests."], "structure": {"cell": {"a": 3.924, "c": 109.039}, "sites": [["Sr", "6c", 0, 0, 0.0551], ["Sr", "6c", 0, 0, 0.1468], ["Sr", "6c", 0, 0, 0.2538], ["Sr", "6c", 0, 0, 0.3456], ["Sr", "6c", 0, 0, 0.4557], ["N", "3a", 0, 0, 0], ["N", "6c", 0, 0, 0.1987], ["N", "6c", 0, 0, 0.4006], ["Br", "6c", 0, 0, 0.1009], ["Br", "6c", 0, 0, 0.2997], ["Cl", "3b", 0, 0, 0.5]], "relaxed_in": "r²SCAN", "starting_structure": "a guess, made by putting other elements into another crystal's structure, and relaxing or resizing it with learned potentials"}, "values": {"sites": {"Sr1": {"Vzz_1e21_V_per_m2": 2.97, "asymmetry": 0.0, "isotope": "87Sr", "quadrupole_coupling_size_MHz": 21.9, "highest_NQR_line_MHz": 3.65}, "Sr2": {"Vzz_1e21_V_per_m2": 3.38, "asymmetry": 0.0, "isotope": "87Sr", "quadrupole_coupling_size_MHz": 24.9, "highest_NQR_line_MHz": 4.15}, "Sr3": {"Vzz_1e21_V_per_m2": 2.97, "asymmetry": 0.0, "isotope": "87Sr", "quadrupole_coupling_size_MHz": 21.9, "highest_NQR_line_MHz": 3.65}, "Sr4": {"Vzz_1e21_V_per_m2": 2.97, "asymmetry": 0.0, "isotope": "87Sr", "quadrupole_coupling_size_MHz": 21.9, "highest_NQR_line_MHz": 3.65}, "Sr5": {"Vzz_1e21_V_per_m2": 2.97, "asymmetry": 0.0, "isotope": "87Sr", "quadrupole_coupling_size_MHz": 21.9, "highest_NQR_line_MHz": 3.65}, "N1": {"Vzz_1e21_V_per_m2": 1.06, "asymmetry": 0.0, "isotope": "14N", "quadrupole_coupling_size_MHz": 0.526, "highest_NQR_line_MHz": 0.395}, "N2": {"Vzz_1e21_V_per_m2": 1.06, "asymmetry": 0.0, "isotope": "14N", "quadrupole_coupling_size_MHz": 0.525, "highest_NQR_line_MHz": 0.394}, "N3": {"Vzz_1e21_V_per_m2": 1.06, "asymmetry": 0.0, "isotope": "14N", "quadrupole_coupling_size_MHz": 0.526, "highest_NQR_line_MHz": 0.395}, "Br1": {"Vzz_1e21_V_per_m2": 7.12, "asymmetry": 0.0, "isotope": "79Br", "quadrupole_coupling_size_MHz": 53.2, "highest_NQR_line_MHz": 26.6}, "Br2": {"Vzz_1e21_V_per_m2": 7.12, "asymmetry": 0.0, "isotope": "79Br", "quadrupole_coupling_size_MHz": 53.2, "highest_NQR_line_MHz": 26.6}, "Cl": {"Vzz_1e21_V_per_m2": 1.45, "asymmetry": 0.0, "Vzz_axis": "along c", "isotope": "35Cl", "quadrupole_coupling_size_MHz": 2.86, "highest_NQR_line_MHz": 1.43}}}, "ground_state": {"method": "r²SCAN", "program": "dft", "energy_above_hull_meV_per_atom": 0, "magnetic_order": "none"}, "notes_on_the_results": {"notes": ["By Löwdin's projections, Cl's p orbital along the axis of Vzz holds 1.79 electrons, and the two across it 1.83 each on average. These counts move charge from anions to cations, so they compare only between sites with like neighbours, and to about 0.03 electron. In our tests an imbalance of under 0.2 electron followed the gradient poorly."]}, "run_times": {"this_property": ["r²SCAN single point with electric field gradients (20 atoms, 100 k-points): 30 s on 4 vCPUs (Intel Xeon).", "r²SCAN single point (20 atoms, 100 k-points): 66 s on 4 vCPUs (Intel Xeon).", "Together these used 6.4 vCPU-minutes."]}}